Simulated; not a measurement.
{"formula": "KInSe2", "space_group": "C2/c", "property": "relaxed structure and formation energy", "method": {"name": "r²SCAN+rVV10", "program": "dft", "known_error": "On compounds with a large volume per atom in our tests, it missed measured formation enthalpies by 0.06 eV per atom and volumes by 1.7% on average. Its competing phases and elements may have used any of our builds. Put on one zero, their energies agreed within 0.13 meV per atom in nine of ten, but about one magnetic run in fifty ended in another state."}, "notes": ["A learned potential took the relaxation's first steps, and DFT finished it. No distortion of lower symmetry was looked for, except any that an order of spins or orbitals brings, so the crystal may be unstable against one.", "The hull is built from a list of measured and predicted phases of these elements, in the same method. Most of those were relaxed by a learned potential and then loosely by DFT, which in a few left the potential's cell as it was.", "A label such as K1 counts that element's sites, in the structure's order.", "The formation energy is relative to bcc K, fcc In and trigonal Se.", "A real form can lie above another if it is made at high pressure or temperature. DFT can also misrank two forms, as r²SCAN puts rutile above anatase, and hcp Co above bcc.", "The gap in r²SCAN+rVV10 is typically 20 to 30% too narrow, by our tests."], "structure": {"cell": {"a": 11.438, "b": 11.441, "c": 15.463, "beta": 98.7}, "sites": [["K", "8f", 0.0174, 0.1684, 0.3853], ["K", "8f", 0.232, 0.416, 0.1218], ["In", "8f", 0.1019, 0.1977, 0.6515], ["In", "8f", 0.146, 0.4461, 0.8425], ["Se", "4e", 0, 0.4131, 0.25], ["Se", "4e", 0, 0.9402, 0.25], ["Se", "8f", 0.0587, 0.3107, 0.9495], ["Se", "8f", 0.1989, 0.0599, 0.5505], ["Se", "8f", 0.238, 0.1737, 0.2596]], "relaxed_in": "r²SCAN+rVV10", "before_relaxation": {"source": "a measured one from the Crystallography Open Database", "space_group": "C2/c", "cell": {"a": 11.414, "b": 11.41, "c": 15.586, "beta": 100.6}, "sites": [["K", "8f", 0.0329, 0.1867, 0.3866], ["K", "8f", 0.2174, 0.4385, 0.1175], ["In", "8f", 0.1005, 0.1884, 0.656], ["In", "8f", 0.1477, 0.4368, 0.8438], ["Se", "4e", 0, 0.425, 0.25], ["Se", "4e", 0, 0.9499, 0.25], ["Se", "8f", 0.0493, 0.3126, 0.9466], ["Se", "8f", 0.2007, 0.0619, 0.5547], ["Se", "8f", 0.2372, 0.1881, 0.2497]]}}, "values": {"formation_energy_eV_per_atom": -1.096, "energy_above_hull_meV_per_atom": 13, "cohesive_energy_eV_per_atom": 3.34, "band_gap_eV": 2.06, "gap_is_direct": true, "least_direct_gap_eV": 2.06, "density_g_per_cm3": 4.14, "volume_Å3_per_atom": 31.25, "magnetic_order": "none", "dimensions_of_bonding": 3, "is_polar": false, "nearest_neighbours_Å": {"In–Se": 2.57, "K–Se": 3.26}, "neighbours": {"K1": "7 Se at 3.26 to 3.83 Å [1 more Se at 4.49 Å]", "K2": "7 Se at 3.30 to 3.80 Å", "In1 and In2": "4 Se at 2.57 to 2.60 Å [InSe₄ tetrahedron, angles 101 to 117°]", "Se1, Se2 and Se5": "2 In at 2.58 to 2.60 Å (103 to 105° apart) and 4 K at 3.33 to 3.54 Å", "Se3 and Se4": "2 In at 2.57 to 2.59 Å (103 to 104° apart) and 3 K (2 at 3.26 to 3.33 and 1 at 3.80 to 3.83 Å)"}, "shortest_distances_of_other_pairs_Å": {"K–In": 3.95}, "lowest_mixture_of_other_formulas": [{"formula": "K3InSe3", "space_group": "P2_1/c", "share_of_atoms": 0.5, "formation_energy_eV_per_atom": -1.244, "structure_is_by_analogy": true}, {"formula": "KIn5Se8", "space_group": "C2/m", "share_of_atoms": 0.5, "formation_energy_eV_per_atom": -0.806, "structure_is_by_analogy": true}], "energy_above_that_mixture_meV_per_atom": -71}, "measured": ["Measured at an unlisted temperature: a = 11.414 Å, b = 11.410 Å, c = 15.586 Å and β = 100.60° (Hua Hsueh Hsueh Pao 58, 1005, 2000; COD 1526917). The relaxed volume is 0.2% larger. In the measured cell, the relaxed fractional coordinates put the farthest atom 0.31 Å from its measured place.", "The measured optical gap is 2.71 eV, at an unstated temperature, from a Tauc plot of absorption, on a film, taken here to be of the form with space group C2/c (quoted by Muzzillo and Anderson, arXiv:1704.01593, 2017).", "Measured on KInSe2 (C2/c): band gap 2.71 eV (film, UV/visible spectroscopy).", "Measured: volume 31.17 Å³/atom (diffraction)."], "notes_on_the_results": {"notes": ["Through its 4 Se, each In shares corners with 4 In (In–Se–In 103 to 105°). That count leaves out K.", "The crystal lies 13 meV per atom above another structure of this formula, one built by analogy with a form of KTlSe₂, in space group I4/mcm. That structure has a formation energy of −1.109 eV per atom and 28.1 Å³ per atom, and is listed with 8 atoms in its primitive cell. On its own mesh of k-points, that structure's gap is 2.2 eV in r²SCAN+rVV10.", "The relaxed crystal is itself among the listed phases, one from the Materials Project, and the Materials Project or the COD lists a sample in its space group.", "No moments survive from a start with parallel spins.", "The band gap is direct, at Γ."]}, "run_times": {"relaxation_and_ground_state": ["The learned potential PET-MAD, first guess at the structure, which DFT may not use (32 atoms): 15 s on 4 vCPUs (AMD EPYC).", "r²SCAN+rVV10 single point, 2 runs (32 atoms): 39 s (12 k-points, spin-polarised) and 42 s (48 k-points) on 16 vCPUs (Intel Xeon).", "r²SCAN+rVV10 relaxation (32 atoms, 12 k-points, 7 steps): 30 s on 16 vCPUs (AMD EPYC).", "r²SCAN+rVV10 single point with band energies, 2 runs (32 atoms, 12 k-points): 11 s (bands at 5 k-points) and 25 s (bands at 36 k-points) on 16 vCPUs (AMD EPYC).", "Together these used 40 vCPU-minutes."]}}